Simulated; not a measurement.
{"formula": "Zr3Ti2Ga3", "space_group": "P6_3/mcm", "property": "orbital make-up of the electronic states", "method": {"name": "r²SCAN, with Löwdin's projections of the states", "program": "our DFT code", "known_error": "In our tests on 61 crystals, our DFT code and VASP agreed within 0.05 eV on a centre and 1 point on a share nine times in ten, but another choice of orbitals often changes a share by 10 to 60% of itself, and typically moves a centre by 0.1 eV, or by 0.3 for an early metal's d and 0.7 for a metal's p."}, "notes": ["Our DFT code projects the states on free atoms' orbitals, made orthogonal by Löwdin's method, and our own script averages over energy, so counts and shares are approximate.", "A shell's centre is the mean energy of the middle 80% of its filled states, over all its element's atoms, and its marks are the means around their 10% and 90% points. Its count includes its share of the bonds, so a formally empty shell has one too.", "Energies are from the Fermi level, and states are counted down to −17 eV. A shell may have gaps between its marks, so its centre is a mean and needn't be a level. Weight in a distant band can pull a mark far out, and the centre too.", "Densities of states are of both spins, and are converged to about 5%, except beside narrow peaks and in dips. Those at the Fermi level are averaged over about 0.1 eV, so beside a steep edge they take in its tail.", "The rest of the states lies in shells that aren't named, such as most elements' outer s, or in no orbital, as between the atoms. Most metals' empty p shells aren't projected on, so their neighbours' counts and shares take in part of that weight.", "The remaining notes are on the crystal's structure and ground state.", "r²SCAN can give a metal moments that are too large, or that the real one lacks, and can choose the wrong order."], "caution": "The crystal's structure or ground state is in some doubt; see the notes after the results.", "structure": {"cell": {"a": 7.928, "c": 5.491}, "sites": [["Zr", "6g", 0.2443, 0, 0.25], ["Ti", "4d", "1/3", "2/3", 0], ["Ga", "6g", 0.5999, 0, 0.25]], "relaxed_in": "r²SCAN", "starting_structure": "a measured one from the Crystallography Open Database"}, "values": {"filled_shells": {"Zr 4d": {"electrons_per_atom": 3.0, "centre_eV": -1.32, "lower_mark_eV": -4.4, "upper_mark_eV": -0.3}, "Ti 3d": {"electrons_per_atom": 2.8, "centre_eV": -1.13, "lower_mark_eV": -3.8, "upper_mark_eV": -0.2}, "Ga 4s": {"electrons_per_atom": 1.2, "centre_eV": -6.3, "lower_mark_eV": -7.7, "upper_mark_eV": -3.5}, "Ga 4p": {"electrons_per_atom": 2.6, "centre_eV": -1.85, "lower_mark_eV": -4.6, "upper_mark_eV": -0.5}}, "states_at_the_fermi_level_per_eV_per_atom": 0.62, "mean_states_per_eV_per_atom_in_ranges_from_the_fermi_level": {"−1.5 to 0 eV": 1.19, "−0.3 to 0 eV": 1.05, "0 to 0.3 eV": 0.57, "0 to 1.5 eV": 0.7}, "shares_at_the_fermi_level_percent": {"Zr 4d": 47, "Ti 3d": 36, "Ga 4p": 12, "the rest": 4}, "states_at_the_fermi_level_per_eV_per_atom_of_its_element": {"Zr 4d": 0.78, "Ti 3d": 0.9, "Ga 4s": 0.005, "Ga 4p": 0.2}}, "ground_state": {"method": "r²SCAN", "program": "our DFT code", "energy_above_hull_meV_per_atom": 0, "magnetic_order": "ferromagnetic", "kind_of_order_is_decided_in_this_method": false}, "notes_on_the_results": {"notes": ["Within 1.5 eV of the Fermi level the density of states, per eV and atom and averaged over about 0.1 eV, is highest (1.44) at −0.95 eV. It stays above half of that from −1.53 to −0.08 eV. Within 1.5 eV of the Fermi level it is lowest (0.39) at +0.40 eV.", "The remaining notes are on the crystal's structure and ground state.", "The magnetic order is undecided, since the lowest states are too close to rank with confidence."]}, "run_times": {"this_property": ["Our DFT code, r²SCAN single point with density of states (16 atoms, 175 k-points, 1,200-point k-mesh for the density of states, spin-polarised): 45 s on 16 vCPUs (AMD EPYC)."]}}